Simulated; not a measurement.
{"formula": "Sc3Ru2Pd", "space_group": "P4/mmm", "property": "phonon-limited electrical resistivity", "method": {"name": "Harmonic phonons and their coupling to the electrons by linear response in r²SCAN, without spin–orbit coupling, and then the Boltzmann equation, whose result our own script scales to the converged plasma energy", "program": "dft", "known_error": "In our tests it gave 0.35 to 1.6 times the measured resistivities of 37 compounds, and typically 0.85 times."}, "notes": ["The mesh of phonons stands for a supercell 13 Å wide. The electrons' smearing of 0.4 eV, with which the phonons were calculated, can hide a weak charge-density wave. For the sums over the Fermi surface, the phonons and their coupling were interpolated onto a much denser mesh.", "The resistivity that is given without an axis is the inverse of the conductivity's mean over directions, the mean free path is a mean too, and the plasma energy a root mean square.", "In our tests on 20 superconductors, λ in r²SCAN was typically 1.5 times the value inferred from experiment."], "caution": "Some of these results are doubtful; see the notes after them.", "structure": {"cell": {"a": 3.232, "c": 9.615}, "sites": [["Sc", "1a", 0, 0, 0], ["Sc", "2g", 0, 0, 0.3225], ["Ru", "2h", 0.5, 0.5, 0.1686], ["Pd", "1d", 0.5, 0.5, 0.5]], "relaxed_in": "r²SCAN", "starting_structure": "a calculated one from the Open Quantum Materials Database"}, "values": {"resistivity_300K_microohm_cm": 7.5, "resistivity_by_axis_300K_microohm_cm": {"a": 8.2, "c": 6.5}, "resistivity_rise_300K_percent_per_K": 0.37, "resistivity_77K_microohm_cm": 1.0, "resistivity_of_8nm_wire_along_best_of_three_axes_300K_microohm_cm": 18, "current_weighted_mean_free_path_300K_nm": 21, "drude_lifetime_300K_fs": 28, "electronic_thermal_conductivity_by_wiedemann_franz_300K_W_per_m_K": 97, "plasma_energy_eV": 4.8, "plasma_energy_by_axis_eV": {"a": 4.7, "c": 5.0}, "root_mean_square_fermi_speed_1e6_m_per_s": 0.63, "states_of_both_spins_at_fermi_level_per_eV_per_atom": 0.37, "electron_phonon_coupling_lambda": 0.16, "transport_electron_phonon_coupling": 0.15, "phonon_energy_below_which_half_of_the_transport_coupling_lies_meV": 19, "phonon_energy_below_which_half_of_the_resistivity_at_77K_lies_meV": 15}, "ground_state": {"method": "r²SCAN", "program": "dft", "energy_above_hull_meV_per_atom": 0, "magnetic_order": "none"}, "notes_on_the_results": {"notes": ["The density of states is averaged over much less than 0.1 eV, and a mean over that range differs from it.", "In μΩ cm, the resistivity is 1207 times the transport coupling, λ_tr, over the square of the plasma energy in eV, times 0.94 for how fully 300 K excites the phonons, and times 1.01 for the rest: the current favours the states that scatter least, and the bands change within kT of the Fermi level. The rise with temperature and the value at 77 K are by Ziman's formula, which at 77 K lay 10 to 80% above the full Boltzmann equation in our tests.", "The wire is a square one along a, the best of three directions at right angles, whose walls scatter every electron diffusely. Wires in other directions may differ: in our two tests on cubic metals, they gave up to 7% more in NiAl, and about twice as much in ReO₃.", "The mean free path isn't scaled to the converged plasma energy, and its convergence with the mesh for the Fermi surface wasn't checked. With an eighth of the points on the mesh for the Fermi surface, the resistivity comes out 1% lower, and the wire's differs by under 1%. The full mesh's density of states is within 3% of the converged one. The phonons' own mesh wasn't refined. At q = (0, 0, 0.5), q = (0.5, 0, 0.5) and q = (0.5, 0.5, 0.5) in the reciprocal axes of the cell that is given, where a distortion would double the primitive cell, the phonons are merely interpolated, so an instability there could be missed."]}, "run_times": {"this_property": ["r²SCAN single point, 2 runs (6 atoms): 7 s (100 k-points) and 16 s (864 k-points) on 4 vCPUs (Intel Xeon).", "r²SCAN relaxation (6 atoms, 384 k-points, 4 steps): 14 s on 4 vCPUs (Intel Xeon).", "r²SCAN DFPT electron–phonon coupling with its ground state, Boltzmann resistivity and Eliashberg equations (6 atoms, 432 k-points, 16-point q-mesh, 8,192-point fine k- and q-mesh): 15 min on 60 vCPUs (Intel Xeon).", "Together these used 15 vCPU-hours."]}}